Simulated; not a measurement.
{"formula": "AgIr(SO4)2", "space_group": "C2/m", "property": "effective masses", "method": {"name": "r²SCAN without spin–orbit coupling or phonons, as the bare bands' conductivity masses, averaged over each edge's carriers at 300 K", "program": "The DFT code and BoltzTraP2 26.3.1", "known_error": "We have no test on the edges of a gap that may lie between d levels, whose masses depend strongly on the functional."}, "notes": ["A carrier's mass is the harmonic mean over directions.", "The distance to the next band is the least at one k-point, among the states within 0.1 eV of the edge.", "Values are capped at 50 mₑ. A heavier mass is only rough, and the interpolation's noise can make it far too light.", "Coordinates of k are in the reciprocal axes of the conventional cell.", "The remaining notes are on the crystal's structure and ground state.", "r²SCAN puts Cu's and Ag's filled d levels too high, so such a compound's gap is typically 0.8 to 1.5 eV too narrow, and can close."], "caution": "Some of these results are doubtful; see the notes after them.", "structure": {"cell": {"a": 7.971, "b": 5.164, "c": 7.334, "beta": 93.21}, "sites": [["Ag", "2a", 0, 0, 0], ["Ir", "2c", 0, 0, 0.5], ["S", "4i", 0.3666, 0, 0.7143], ["O", "4i", 0.2544, 0, 0.5464], ["O", "4i", 0.2884, 0, 0.8865], ["O", "8j", 0.0209, 0.2643, 0.2932]], "relaxed_in": "r²SCAN", "starting_structure": "a calculated one, made by putting other elements into a structure from the Materials Project or the Crystallography Open Database and relaxing it with the learned potential PET-OMat"}, "values": {"electron_mass_mₑ": 1.9, "electron_masses_by_direction_mₑ": {"along b": 0.69, "at 8° from a": 14, "at 8° from the normal to the ab plane": 49}, "electron_density_of_states_mass_mₑ": 7.2, "effective_density_of_conduction_states_at_300_K_per_cm3": 4.8e+20, "conduction_bottom_at": "zone-boundary point k = (0.5, 0.5, −0.5)", "distance_to_the_next_conduction_band_eV": 0.53, "hole_mass_mₑ": 2.8, "hole_masses_by_direction_mₑ": {"along b": 1.2, "along c": 4.5, "normal to the bc plane": "over 50"}, "hole_density_of_states_mass_mₑ": 7.8, "effective_density_of_valence_states_at_300_K_per_cm3": 5.4e+20, "valence_top_at": "zone-boundary point k = (0.5, 0.5, 0)", "distance_to_the_next_valence_band_eV": 0.29}, "ground_state": {"method": "r²SCAN", "program": "dft", "energy_above_hull_meV_per_atom": 0, "magnetic_order": "none"}, "notes_on_the_results": {"notes": ["Holes, whose edge lies at the zone-boundary point k = (0.5, 0.5, 0): 1.19 mₑ along b, 4.46 along c and 480 normal to the bc plane, with a harmonic mean of 2.82. Their density-of-states mass, with all bands and valleys, is 7.75 mₑ. At the edge's own wavevector, the next band lies 0.53 eV lower. Among the states within 0.1 eV of the edge, that vertical distance falls to about 0.29 eV.", "The gap of these bands, 2.18 eV, is well under HSE06's with spin–orbit coupling, 3.64, so their edges may be other states than the real ones, or have other shapes."]}, "run_times": {"this_property": ["r²SCAN single point with band energies (12 atoms, 64 k-points, bands at 105 k-points): 13 s on 4 vCPUs (AMD EPYC).", "r²SCAN single point with band energies, 4 runs (12 atoms, 64 k-points): from 7 s (bands at 263 k-points) to 11 s (bands at 320 k-points) on 16 vCPUs (AMD EPYC), summing to 40 s.", "BoltzTraP2, band interpolation and Boltzmann transport (12 atoms, 4 bands, 618 irreducible k-points): 7 s on 4 vCPUs (AMD EPYC).", "Together these used 12 vCPU-minutes."]}}